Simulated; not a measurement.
{"formula": "Mg4CoZn", "space_group": "I4/mcm", "property": "relaxed structure and formation energy", "method": {"name": "r²SCAN", "program": "dft", "known_error": "On magnetic metals in our tests, it missed measured formation enthalpies by 0.08 eV per atom and volumes by 2% on average. Its competing phases and elements may have used any of our builds. Put on one zero, their energies agreed within 0.13 meV per atom in nine of ten, but about one magnetic run in fifty ended in another state."}, "notes": ["A learned potential took the relaxation's first steps, and DFT finished it. No distortion of lower symmetry was looked for, except any that an order of spins or orbitals brings, so the crystal may be unstable against one.", "The hull is built from a list of measured and predicted phases of these elements, in the same method. Most of those were relaxed by a learned potential and then loosely by DFT, which in a few left the potential's cell as it was.", "In our tests the cohesive energies of 22 transition metals missed by 0.4 eV per atom on average, and a compound carries its elements' errors in proportion.", "The states at the Fermi level are averaged over about 0.1 eV.", "The formation energy is relative to hcp Mg, ferromagnetic fcc Co (lower in r²SCAN than its usual form) and hcp Zn.", "Our list of phases has no other structure of this formula, so none was compared.", "r²SCAN puts the magnetic metals Cr, Fe and Co too low in energy beside many of their compounds, so one that has been made can seem unstable, most of all where that element is among its competing phases. In our tests, the formation energies of CoSb, Co₂P, Zr₂Co, HfCo₂, FeGe, FeSi and Cr₃Si lay about 0.1 to 0.2 eV per atom above measured ones, but those of Pt's alloys with Cr or Fe (CrPt₃, FePt, FePt₃ and Fe₃Pt) lay about as far below.", "r²SCAN can give a metal moments that are too large, or that the real one lacks, and can choose the wrong order."], "structure": {"cell": {"a": 6.367, "c": 11.038}, "sites": [["Mg", "16l", 0.1744, 0.6744, 0.1365], ["Co", "4a", 0, 0, 0.25], ["Zn", "4c", 0, 0, 0]], "relaxed_in": "r²SCAN", "before_relaxation": {"source": "a calculated one from the Alexandria database", "space_group": "I4/mcm", "cell": {"a": 6.41, "c": 10.935}, "sites": [["Mg", "16l", 0.1741, 0.6741, 0.1381], ["Co", "4a", 0, 0, 0.25], ["Zn", "4c", 0, 0, 0]]}}, "values": {"formation_energy_eV_per_atom": 0.071, "energy_above_hull_meV_per_atom": 115, "cohesive_energy_eV_per_atom": 2.1, "band_gap_eV": 0.0, "states_at_fermi_level_per_eV_per_atom": 0.39, "unenhanced_sommerfeld_coefficient_mJ_per_K2_per_mol_of_atoms": 0.91, "density_g_per_cm3": 3.29, "volume_Å3_per_atom": 18.65, "magnetic_order": "antiferromagnetic", "kind_of_order_is_decided_in_this_method": true, "net_moment_μB_per_formula_unit": 0.0, "dimensions_of_bonding": 3, "is_polar": false, "nearest_neighbours_Å": {"Mg–Co": 2.66, "Co–Zn": 2.76}, "neighbours": {"Mg": "2 Co at 2.66 Å, 2 Zn at 2.79 Å and 9 Mg at 2.85 to 3.35 Å", "Co": "8 Mg at 2.66 Å and 2 Zn at 2.76 Å", "Zn": "2 Co at 2.76 Å and 8 Mg at 2.79 Å"}, "lowest_mixture_of_other_formulas": [{"formula": "MgCoZn", "space_group": "Imma", "share_of_atoms": 0.5, "formation_energy_eV_per_atom": -0.087, "structure_is_from": "the Materials Project"}, {"formula": "Mg", "share_of_atoms": 0.5}], "energy_above_that_mixture_meV_per_atom": 115}, "run_times": {"relaxation_and_ground_state": ["The learned potential PET-OMat, first guess at the structure, which DFT may not use (12 atoms): 7 s on 4 vCPUs (AMD EPYC).", "r²SCAN single point, 6 runs (12 atoms): from 9 s (144 k-points, light settings) to 19 s (144 k-points, spin-polarised, light settings) on 4 vCPUs (AMD EPYC), summing to 93 s.", "r²SCAN single point, 7 runs (spin-polarised): from 9 s (24 atoms, 72 k-points, light settings) to 25 s (24 atoms, 108 k-points, light settings) on 16 vCPUs (AMD EPYC), summing to 1.7 min.", "r²SCAN relaxation, 3 runs (spin-polarised, 5 steps): from 15 s (12 atoms, 200 k-points) to 28 s (12 atoms, 432 k-points) on 16 vCPUs (AMD EPYC), summing to 70 s.", "r²SCAN single point with band energies (24 atoms, 192 k-points, bands at 78 k-points, spin-polarised): 49 s on 16 vCPUs (AMD EPYC).", "Together these used 66 vCPU-minutes."]}}